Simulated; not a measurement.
{"formula": "Sc2Hf5Zr4", "space_group": "C2/m", "property": "plasma frequency and Fermi velocity", "method": {"name": "r²SCAN", "program": "The DFT code and BoltzTraP2 26.3.1", "known_error": "In our tests on 28 metals, its plasma frequencies missed the measured ones by 13% in the median and were mostly too high, most of all in the magnets Fe and FeSn, at 1.7 and 2.6 times the measured."}, "notes": ["BoltzTraP2 interpolated the bands from 5122 irreducible k-points. The sums over the Fermi surface are at 300 K, without spin–orbit coupling. The plasma frequency is Drude's, unscreened. All electrons are taken to have one mean free path λ, which isn't calculated. Correlations that make electrons heavier are left out."], "values": {"plasma_frequency_eV": 3.2, "rms_fermi_velocity_1e5_m_per_s": 2.49, "resistivity_times_mean_free_path_1e-16_ohm_m2": 13.1, "lowest_plasma_frequency_eV": 3.14, "highest_plasma_frequency_eV": 3.32, "resistivity_times_mean_free_path_along_best_axis_1e-16_ohm_m2": 12.6, "resistivity_times_mean_free_path_along_worst_axis_1e-16_ohm_m2": 13.7}, "structure": {"cell": {"a": 16.311, "b": 4.505, "c": 7.154, "beta": 105.49}, "sites": [["Sc", "4i", 0.0926, 0, 0.4518], ["Hf", "2a", 0, 0, 0], ["Hf", "4i", 0.2697, 0, 0.3646], ["Hf", "4i", 0.3635, 0, 0.8153], ["Zr", "4i", 0.1817, 0, 0.9132], ["Zr", "4i", 0.4531, 0, 0.2608]], "relaxed_in": "r²SCAN", "starting_structure": "a calculated one from the Alexandria database"}, "ground_state": {"method": "r²SCAN", "program": "dft", "energy_above_hull_meV_per_atom": 102, "magnetic_order": "none"}, "notes_on_the_results": {"notes": ["The plasma frequency is 3.32 eV at 2° from a, 3.15 along b and 3.14 at 2° from the normal to the ab plane, with a root mean square of 3.20. On their own k-mesh, these sums have 1.45 states per eV and atom at the Fermi level.", "The resistivity times λ is 12.6 × 10⁻¹⁶ Ω m² at 8° from a, 13.2 along b and 13.7 at 8° from the normal to the ab plane, with a harmonic mean of 13.1."]}, "run_times": {"this_property": ["r²SCAN single point with band energies, 13 runs (11 atoms, 200 k-points): from 21 s (bands at 95 k-points) to 90 s (bands at 1,280 k-points) on 16 vCPUs, summing to 11 min.", "BoltzTraP2, band interpolation and Boltzmann transport, 4 runs (11 atoms): from 3 s (12 bands, 95 irreducible k-points) to 19 s (13 bands, 1,690 irreducible k-points) on 4 vCPUs (AMD EPYC), summing to 31 s.", "BoltzTraP2, band interpolation and Boltzmann transport (11 atoms, 13 bands, 5,122 irreducible k-points): 91 s on 32 vCPUs (AMD EPYC).", "Together these used 3.8 vCPU-hours."]}}